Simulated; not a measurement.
{"property": "local vibrational modes of a defect", "host": "bulk 2H-WS₂", "formula": "WS2", "defect": "Cl on a site of S paired with N on a site of S", "symbol": "Cl_S–N_S", "charge": "0", "space_group_of_the_host": "P6_3/mmc", "series": ["Local modes of N on a site of S paired with another defect, in bulk 2H-WS₂", "Local modes of Cl_S–N_S in bulk 2H-WS₂, by charge", "Local modes of Cl_S–N_S(0) across hosts"], "method": "Every value is calculated by DFT, and not measured, in the plane-wave PAW program VASP 6.6.1, and is in the meta-GGA r²SCAN unless it's under another method's name. The cell has 72 sites, on the measured lattice (Schutte et al., Journal of Solid State Chemistry, 1987, doi:10.1016/0022-4596(87)90057-0), with one mean-value k-point, a cutoff of 500 eV and the PAW files Cl_GW, N_GW_new, S_GW and W_sv_GW. Each run began with a rough one in PBEsol. The form and spin that it starts from were the lowest at this charge in HSE06, in a search of many sites, shapes and spins in our DFT code, on an earlier build, in which this charge is stable for some Fermi levels. That leaves out states whose carrier spreads into the host's bands. Such a search misses a lower form in about 4% of cases. r²SCAN relaxed that start, and moved the light atom (N#1) by ±0.02 Å along three axes. The other force constants began as the perfect supercell's in r²SCAN, with guessed springs for new bonds. Those that a local mode needs were then calculated, by further moves along it, until at least 95% of it lay along calculated moves. That analysis is by our own code. To compare methods, the screened hybrid HSE06 and the GGAs PBEsol and RPBE were each set to relax the defect in that cell, and to move it there along the highest of those modes, up to three (only the highest of a degenerate set), allowing for a small change in their shape. All keep that one lattice. Each method's own would change its values. There is no dispersion term, spin–orbit coupling, temperature or zero-point expansion of the lattice.", "lab_check": "For modes of heavier atoms, r²SCAN passed a check against 45 measured lines in semiconductors, with none in an oxide. It found no mode for one. Its harmonic values of the rest were 2.0% off on average and 9% at worst, and its changes between defects in one host were 8% off, with the right sign in 269 of the 270 that were over 3%. HSE06 was about 2% off, and PBEsol and RPBE 3 to 4% too low. Over both H and heavier atoms, 45 isotope shifts were 4.6% off. Most of the measured lines were read in abstracts, reviews and tables, and no mode in a gap of the host's bands was among them.", "known_error": "In 95 defects in oxides, nitrides and other crystals with wide gaps, a cell of about twice this size changed local modes by 0.5% on average and 2.6% at most, but for one that relaxed otherwise. A 2×2×2 k-mesh changed those of about 120 defects by 0.2% on average and 3% at most. Harder PAW files at 950 eV changed 115 defects' modes by 0.5% on average and 7% at most. Moving every atom changed three defects' by at most 0.2%. A mode near a band's edge can count as local in one cell and not in another, and one can be missed if it's weakly localised, above all in a gap, or if it lies mostly on a displaced neighbour. Under 1,000 cm⁻¹ HSE06's values, which come from its forces, are now and then rough. ", "definitions": "A local mode here lies outside the perfect crystal's phonon bands (over 1% above their top, or in a gap and 2.5% clear of them), and has at least 30% of its kinetic energy on the light atoms and their neighbours. The defect's other atoms may have modes of their own, which are given apart, and only where they were calculated and lie over 2% above the bands. The point group is that of the atoms within about 3 Å of the defect, to 0.05 Å. Modes that it makes degenerate are given as one, at their mean, since the cell's shape and its k-points can split them, and can lower the point group too. Wavenumbers are harmonic unless they're called anharmonic, and are for each element's commonest isotope. Whether a mode shows in infrared absorption or Raman scattering isn't calculated. A light atom's force constants and own wavenumbers are with every other atom held, along its three principal axes, and aren't lines of a spectrum. Its quartiles are those of the wavenumbers among which its kinetic energy along that axis is shared once all atoms move. Inside the host's bands these are rough, since they rest mostly on the perfect crystal's force constants, and are no sharp lines. A small v is a vacancy.", "structure_in_r²SCAN": {"shape": "One Cl lies on a 3-fold site of S, with 3 W at 2.52 Å, 1 N at 2.76 Å and 6 S at 3.17 Å. One N lies 0.62 Å from a 3-fold site of S, with 3 W at 2.00 Å. Those two atoms are 2.76 Å apart.", "point_group": "C3v", "atoms_Å": {"N#1": "0.000 0.000 0.000", "W#2": "1.522 -0.876 0.951", "W#3": "-1.523 -0.875 0.951", "W#4": "-0.002 1.757 0.954", "Cl#5": "-0.001 0.004 2.762"}, "largest_force_left_eV/Å": 0.007}, "electrons_in_r²SCAN": {"net_spin_μB": 0, "least_gap_within_one_spin_at_the_k_point_eV": 1.39, "energies_of_other_net_spins_above_it_unrelaxed_eV": {"2 μB": 1.32}}, "top_of_the_host's_phonon_bands_in_r²SCAN": "449 cm⁻¹, from the force constants of a perfect cell of 120 sites. Those lack the long-range field of the longest longitudinal optical waves, which may lie higher, or in a gap. Without that field a gap among the optical bands can also close, and a mode in it then isn't listed.", "local_modes": [{"r²SCAN_wavenumber_cm⁻¹": 628, "degeneracy": 2, "split_in_this_cell_into_cm⁻¹": [631, 625], "lies": "40% above the host's phonon bands", "shares_of_its_kinetic_energy": {"N#1": 0.96}, "isotopes_in_r²SCAN": [{"change": "¹⁵N in place of ¹⁴N at N#1", "wavenumber_cm⁻¹": 608, "shift_cm⁻¹": -20.4}], "by_method_cm⁻¹": {"r²SCAN": 631, "HSE06": 635, "PBEsol": 625, "RPBE": 614, "r²SCAN with harder PAW files at 950 eV": 632}, "methods'_range_as_%_of_their_mean": 3.2}, {"r²SCAN_wavenumber_cm⁻¹": 581, "degeneracy": 1, "lies": "29% above the host's phonon bands", "shares_of_its_kinetic_energy": {"N#1": 0.91, "Cl#5": 0.04}, "moves_for_a_longest_of_1": {"N#1": "0.00 0.00 -1.00", "Cl#5": "0.00 0.00 0.14"}, "changes_of_bonds_with_those_moves": {"N#1–W#2": 0.51, "N#1–W#3": 0.51, "N#1–W#4": 0.52}, "direction_of_N#1's_move": "0° from the c axis", "isotopes_in_r²SCAN": [{"change": "¹⁵N in place of ¹⁴N at N#1", "wavenumber_cm⁻¹": 563, "shift_cm⁻¹": -17.8}, {"change": "³⁷Cl in place of ³⁵Cl at Cl#5", "wavenumber_cm⁻¹": 580, "shift_cm⁻¹": -0.6}], "by_method_cm⁻¹": {"r²SCAN": 581, "HSE06": 591, "PBEsol": 573, "RPBE": 562, "r²SCAN with harder PAW files at 950 eV": 581}, "methods'_range_as_%_of_their_mean": 5.1}, {"r²SCAN_wavenumber_cm⁻¹": 199, "degeneracy": 1, "lies": "in the gap between the host's phonon bands, from 190 to 299 cm⁻¹", "motion": "It's mostly a motion of other atoms, with under a tenth of its kinetic energy on N#1.", "shares_of_its_kinetic_energy": {"W#2": 0.27, "W#3": 0.27, "W#4": 0.24, "N#1": 0.02}, "moves_for_a_longest_of_1": {"N#1": "-0.01 0.01 0.99", "W#2": "0.90 -0.43 -0.03", "W#3": "-0.91 -0.41 -0.03", "W#4": "-0.02 0.94 -0.03"}, "changes_of_bonds_with_those_moves": {"N#1–W#2": 0.39, "N#1–W#3": 0.38, "N#1–W#4": 0.33}, "isotopes_in_r²SCAN": [{"change": "¹⁵N in place of ¹⁴N at N#1", "wavenumber_cm⁻¹": 199, "shift_cm⁻¹": -0.1}], "by_method_cm⁻¹": {"r²SCAN": 199, "HSE06": 203, "PBEsol": 195, "RPBE": 195, "r²SCAN with harder PAW files at 950 eV": 199}, "methods'_range_as_%_of_their_mean": 4.3}], "light_atoms_in_r²SCAN": [{"atom": "N#1", "neighbours_Å": {"W#2": 1.997, "W#3": 1.997, "W#4": 1.999}, "principal_axes": [{"axis": "-1.00 0.10 0.00", "force_constant_eV/Å²": 19.8, "own_wavenumber_cm⁻¹": 620, "quartiles_cm⁻¹": [630, 630, 630]}, {"axis": "0.10 1.00 0.00", "force_constant_eV/Å²": 19.4, "own_wavenumber_cm⁻¹": 614, "quartiles_cm⁻¹": [620, 620, 620]}, {"axis": "0.00 0.00 1.00", "force_constant_eV/Å²": 16.0, "own_wavenumber_cm⁻¹": 558, "quartiles_cm⁻¹": [580, 580, 580]}]}], "bonds_by_method_Å": {"mean from N#1 to W#2, W#3 and W#4": {"r²SCAN": 1.998, "HSE06": 1.991, "PBEsol": 1.997, "RPBE": 2.011, "r²SCAN with harder PAW files at 950 eV": 1.998}}, "host_crystal": {"primitive_cell_Å": ["3.1530 0.0000 0.0000", "-1.5765 2.7306 0.0000", "0.0000 0.0000 12.3230"], "supercell_matrices": {"72 sites": [[-2, 2, 0], [-4, -2, 0], [1, 0, 1]]}}, "run_times": ["r²SCAN relaxation, force constants and local modes, in VASP, in the small cell (72 atoms): 3,072 s on 16 vCPUs (AMD EPYC).", "HSE06 relaxation and displacements, in VASP, in the small cell (72 atoms): 3,863 s on 32 vCPUs (Intel Xeon).", "PBEsol relaxation and displacements, in VASP, in the small cell (72 atoms): 623 s on 16 vCPUs (AMD EPYC).", "RPBE relaxation and displacements, in VASP, in the small cell (72 atoms): 553 s on 16 vCPUs (AMD EPYC).", "r²SCAN relaxation and displacements, in VASP, in the small cell, with harder PAW files at 950 eV (72 atoms): 4,279 s on 16 vCPUs (AMD EPYC).", "r²SCAN single point at another spin, in VASP, in the small cell (72 atoms): 248 s on 16 vCPUs (AMD EPYC)."]}